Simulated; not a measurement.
{"formula": "PdPt", "space_group": "I4_1/amd", "property": "magnetic ordering temperature, exchange couplings and magnons", "method": {"name": "r²SCAN linear response, with a classical Monte Carlo", "program": "The DFT code and UppASD 6.0.2"}, "notes": ["The spins are turned slightly, with all the electrons free to relax, and the energy is mapped on E = −Σ J e·e over pairs of unit vectors, so a positive J favours parallel spins.", "The Curie–Weiss temperature is much rougher than an ordering temperature, and can have the wrong sign where couplings compete.", "A coupling's neighbours are the number of such pairs that an atom of its first site has, on average.", "The values leave out spin–orbit coupling.", "The remaining notes are on the crystal's structure and ground state.", "The magnetic orders were compared without spin–orbit coupling, which is strong on Pt, and can change which is lowest."], "caution": "Some of these results are doubtful; see the notes after them.", "structure": {"origin_choice": 2, "cell": {"a": 3.933, "c": 7.817}, "sites": [["Pd", "4a", 0, 0.75, 0.125], ["Pt", "4b", 0, 0.25, 0.375]], "relaxed_in": "r²SCAN", "starting_structure": "a calculated one from the Alexandria database"}, "values": {"curie_temperature_K": 447, "mean_field_temperature_K": 562, "curie_weiss_temperature_K": 562, "model_keeps_the_order": true, "magnon_bandwidth_meV": 976, "spin_wave_stiffness_meV_Å2": 945, "exchange_stiffness_pJ_per_m": 11, "mean_spins_with_what_they_induce_μB": {"Pd": 0.36, "Pt": 0.53}, "chief_couplings": [{"pair": "Pd–Pd", "distance_Å": 2.77, "neighbours": 4, "J_meV": 2.5}, {"pair": "Pd–Pd", "distance_Å": 3.93, "neighbours": 4, "J_meV": -0.11}, {"pair": "Pd–Pd", "distance_Å": 5.56, "neighbours": 4, "J_meV": 2.4}, {"pair": "Pt–Pt", "distance_Å": 2.77, "neighbours": 4, "J_meV": 21.5}, {"pair": "Pt–Pt", "distance_Å": 3.93, "neighbours": 4, "J_meV": 0.23}, {"pair": "Pt–Pt", "distance_Å": 5.56, "neighbours": 4, "J_meV": 2.3}, {"pair": "Pt–Pt", "distance_Å": 6.21, "neighbours": 4, "J_meV": -1.2}, {"pair": "Pd–Pt", "distance_Å": 2.78, "neighbours": 8, "J_meV": 9.9}, {"pair": "Pd–Pt", "distance_Å": 3.91, "neighbours": 2, "J_meV": -0.23}, {"pair": "Pd–Pt", "distance_Å": 5.54, "neighbours": 4, "J_meV": 3.0}, {"pair": "Pd–Pt", "distance_Å": 5.54, "neighbours": 4, "J_meV": 1.3}]}, "ground_state": {"method": "r²SCAN", "program": "dft", "energy_above_hull_meV_per_atom": 9, "magnetic_order": "ferromagnetic"}, "notes_on_the_results": {"notes": ["In this calculation it is a metal.", "All of one atom's couplings add up to: Pd +105, Pt +173 meV. The model fades them out between 12 and 24 Å, and each sum is of the faded ones, though the chief couplings are given whole.", "In the model this order is stable against every small turn, so no spiral, canting or other order lies lower.", "Moments this small change their size as they turn, which the model leaves out, so the temperatures may be wrong by a factor of two or more.", "The magnons are from linear spin-wave theory without anisotropy. The higher magnons would be broadened by the electrons' spin flips. The model holds these small moments at a fixed size, so its magnons may be far off.", "The response is on a k-mesh of 2,025 points, with a smearing of 0.1 eV.", "A metal's distant couplings converge slowly. In our test on 142 metals of up to 16 atoms, by the force theorem, a k-mesh 1.5 times as fine, with the couplings faded out by 36 Å, changed the mean-field temperature by a median 1%. It changed those stiffnesses and magnon speeds that we would give as values by a median 3%, and one in ten by over 14%, and it reversed the order's stability against small turns in 9 of the metals.", "The remaining notes are on the crystal's structure and ground state.", "The crystal lies 9 meV per atom above another structure of this formula, one from the Materials Project in space group R-3m.", "DFT often gives a metal weak moments that the real one lacks, so this one's may not be real.", "Spin–orbit coupling takes the ground state's density of states at the Fermi level from 1.14 to 1.48 per eV per atom. So large a change may come from a sharp peak, and is then unreliable.", "Spin–orbit coupling takes the ground state's largest spin moment from 0.53 to 0.30 μB."]}, "run_times": {"this_property": ["r²SCAN single point (4 atoms, 245 k-points, spin-polarised, light settings): 7 s on 4 vCPUs (Intel Xeon).", "r²SCAN single point with exchange couplings (4 atoms, 2,025 k-points, spin-polarised): 13 min on 8 vCPUs (Intel Xeon).", "UppASD, classical Heisenberg Monte Carlo temperature scan with the model's ground state and spin waves (4 spins and 7,688 couplings per cell, supercells of some thousands of spins): 16 min on 4 vCPUs (AMD EPYC).", "Together these used 2.9 vCPU-hours."]}}